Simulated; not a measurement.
{"formula": "NbMoB", "space_group": "Cmcm", "property": "relaxed structure and formation energy", "method": {"name": "r²SCAN", "program": "dft", "known_error": "On alloys and other crystals with few anions or none in our tests, it missed measured formation enthalpies by 0.05 eV per atom and volumes by 1.5% on average. Its competing phases and elements may have used any of our builds. Put on one zero, their energies agreed within 0.13 meV per atom in nine of ten, but about one magnetic run in fifty ended in another state."}, "notes": ["A learned potential took the relaxation's first steps, and DFT finished it. No distortion of lower symmetry was looked for, except any that an order of spins or orbitals brings, so the crystal may be unstable against one.", "The hull is built from a list of measured and predicted phases of these elements, in the same method. Most of those were relaxed by a learned potential and then loosely by DFT, which in a few left the potential's cell as it was.", "In our tests the cohesive energies of 22 transition metals missed by 0.4 eV per atom on average, and a compound carries its elements' errors in proportion.", "The states at the Fermi level are averaged over about 0.1 eV.", "The formation energy is relative to bcc Nb, bcc Mo and α-rhombohedral B.", "Our list of phases has no other structure of this formula, so none was compared."], "structure": {"cell": {"a": 3.256, "b": 14.957, "c": 3.169}, "sites": [["Nb", "4c", 0, 0.0865, 0.25], ["Mo", "4c", 0, 0.2988, 0.25], ["B", "4c", 0, 0.4661, 0.25]], "relaxed_in": "r²SCAN", "before_relaxation": {"source": "a calculated one from the Alexandria database", "space_group": "Cmcm", "cell": {"a": 3.276, "b": 15.017, "c": 3.186}, "sites": [["Nb", "4c", 0, 0.0863, 0.25], ["Mo", "4c", 0, 0.2988, 0.25], ["B", "4c", 0, 0.4662, 0.25]]}}, "values": {"formation_energy_eV_per_atom": -0.557, "energy_above_hull_meV_per_atom": 42, "cohesive_energy_eV_per_atom": 6.64, "band_gap_eV": 0.0, "states_at_fermi_level_per_eV_per_atom": 0.38, "unenhanced_sommerfeld_coefficient_mJ_per_K2_per_mol_of_atoms": 0.88, "density_g_per_cm3": 8.59, "volume_Å3_per_atom": 12.86, "magnetic_order": "none", "dimensions_of_bonding": 3, "is_polar": false, "nearest_neighbours_Å": {"B–B": 1.88, "Nb–B": 2.4, "Mo–B": 2.5}, "neighbours": {"Nb": "6 B (4 at 2.40 and 2 at 2.43 Å), 5 Mo (4 at 2.85 and 1 at 3.18 Å) and 6 Nb (2 at 3.03, 2 at 3.17 and 2 at 3.26 Å)", "Mo": "1 B at 2.50 Å, 8 Mo (4 at 2.70, 2 at 3.17 and 2 at 3.26 Å) and 5 Nb (4 at 2.85 and 1 at 3.18 Å)", "B": "2 B at 1.88 Å (115° apart), 6 Nb (4 at 2.40 and 2 at 2.43 Å) and 1 Mo at 2.50 Å"}, "lowest_mixture_of_other_formulas": [{"formula": "Nb2MoB2", "space_group": "P4/mbm", "share_of_atoms": 0.833, "formation_energy_eV_per_atom": -0.719, "structure_is_from": "the Materials Project"}, {"formula": "Mo", "share_of_atoms": 0.167}], "energy_above_that_mixture_meV_per_atom": 42}, "notes_on_the_results": {"notes": ["The relaxed crystal is itself among the listed phases, one from Alexandria.", "No lower state came from starting with parallel spins."]}, "run_times": {"relaxation_and_ground_state": ["The learned potential PET-MAD, first guess at the structure, which DFT may not use (6 atoms): 13 s on 4 vCPUs (Intel Xeon).", "r²SCAN single point, 5 runs (6 atoms): from 3 s (432 k-points, light settings) to 8 s (1,200 k-points) on 4 vCPUs, summing to 28 s.", "r²SCAN relaxation (6 atoms, 512 k-points, 6 steps): 7 s on 4 vCPUs (AMD EPYC 9R45).", "r²SCAN single point with band energies (6 atoms, 540 k-points, bands at 456 k-points): 9 s on 4 vCPUs (AMD EPYC 9R45).", "Together these used 3.8 vCPU-minutes."]}}